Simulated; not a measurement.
{"formula": "V2NiSi2", "space_group": "C2/m", "property": "magnetic ground state among collinear orders", "method": {"name": "r²SCAN", "program": "dft", "known_error": "On metals of V to Ni other than oxides and halides in our tests, it told rightly whether a magnet has a net moment or is an antiferromagnet in 82 of 96, made strong magnets' net moments 14% too large on average, and gave moments to 13 of 22 that have no magnetic order. Its competing phases and elements may have used any of our builds. Put on one zero, their energies agreed within 0.13 meV per atom in nine of ten, but about one magnetic run in fifty ended in another state."}, "notes": ["The moments are spins alone, and a site's is that within a sphere whose radius is about 0.4 of its atom's shortest bond.", "A label such as V1 counts that element's sites, in the structure's order.", "Plain r²SCAN's moments in the antiferromagnetic metals that we tested were about right where the measured ones are large, but 1 to 2 μB too high where those are about 2 μB or less. Plain r²SCAN also gives moments, small or large, to many metals that have no magnetic order."], "caution": "Some of these results are doubtful; see the notes after them.", "values": {"magnetic_order": "antiferromagnetic", "kind_of_order_is_decided_in_this_method": true, "net_moment_μB_per_formula_unit": 0.0, "site_moments_μB": {"V1": [0.88, -0.88], "V2": [1.19, -1.19], "Ni": [0.13, -0.13], "Si2": [0.04, -0.04]}, "list_of_orders": [{"order": "the ground state's order (spins opposed in all of the V1–V1 pairs at 2.95 Å, all of the V2–V2 pairs at 3.03 Å and none at 3.12 Å)", "energy_meV_per_magnetic_atom": -4.5}, {"order": "spins opposed in none of the V1–V1 pairs at 2.95 Å, all of the V2–V2 pairs at 3.03 Å and none at 3.12 Å (0.4 μB on V)", "energy_meV_per_magnetic_atom": -0.4}, {"order": "no moments", "energy_meV_per_magnetic_atom": 0}]}, "structure": {"cell": {"a": 9.338, "b": 3.555, "c": 8.701, "beta": 117.98}, "sites": [["V", "4i", 0.0168, 0, 0.1787], ["V", "4i", 0.1903, 0, 0.5989], ["Ni", "4i", 0.2888, 0, 0.1445], ["Si", "4i", 0.3597, 0, 0.9305], ["Si", "4i", 0.4728, 0, 0.6183]], "relaxed_in": "r²SCAN", "starting_structure": "a calculated one from the Alexandria database"}, "ground_state": {"method": "r²SCAN", "program": "dft", "energy_above_hull_meV_per_atom": 86}, "notes_on_the_results": {"notes": ["By their coarse meshes of k-points, the list's energies can be several meV off.", "Spins are opposed in all of the V1–V1 pairs at 2.98 Å and in all of the V2–V2 pairs at 3.03 Å. Only some starts reach its moments, and DFT often gives such a metal moments that the real one lacks, so this one's may not be real.", "This is the lowest state found from 29 collinear starts. The list's distances and energies, per V, are from rougher runs with fewer k-points, on the structure relaxed from parallel spins. With the two compared states relaxed and with the full k-points, this state lies 12.0 meV per V below the state without moments."]}}